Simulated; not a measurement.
{"conductor": "TiB2 (AlB2 type)", "boundary": "(10-13)[1-210] symmetric tilt boundary", "disorientation_deg": 45, "series": ["The resistance of grain boundaries in TiB2 (AlB2 type): symmetric tilt about [1-210]", "The resistance of grain boundaries in TiB2 (AlB2 type): twins by 180° about the boundary's normal", "The resistance of the (10-13)[1-210] symmetric tilt boundary in AlB2 type conductors"], "method": "Landauer transmission at zero bias between two semi-infinite perfect crystals, from plane-wave PAW DFT in our DFT code, in r²SCAN, PBEsol and LDA, all on one structure. The junction's potential comes from a slab of 207 atoms, with about 25 Å or more of each crystal, k-points that span 57 Å or more, Fermi–Dirac occupations at 300 K and no search for lower electronic states. Each crystal's potential comes from a bulk run of its own. The plane waves fade out smoothly around 360 eV in r²SCAN, 330 eV in PBEsol and 360 eV in LDA. The conductance per area, G, is averaged over the electrons' energies at 300 K, with the atoms at rest, and is summed over 2,077 inequivalent k-points in r²SCAN, which the program refined. With G₁ and G₂ the perfect crystals' ballistic conductances, the specific resistance is 1/G − (1/G₁ + 1/G₂)/2, a formula that takes the arriving electrons' directions to be randomised. G is both spins' sum, as if they mixed freely in the crystals. 1 fΩ m² is 10⁻¹⁵ Ω m². In r²SCAN, PBEsol and LDA we left out the program's second self-consistent run, at 300 K and on refined k-points.", "structure_found_by": "The clean boundary is flat, ordered and at 0 K. 466 trials on interatomic potentials, ranked by the learned potential PET-MAD, proposed its forms, at the crystal's own composition. r²SCAN relaxed the best in a periodic bicrystal, whose boundaries are about 13 Å apart, and this is the lowest that ended soundly, or the simplest that ties with it. It was then set between two perfect crystals at r²SCAN's lattice, which were held at the offset of that bicrystal's grains, and r²SCAN relaxed the 19 Å between them again, in a slab with about 7 Å or more of each.", "tests": "On 15 ordered grain boundaries in 11 conductors, 25 Å of each crystal in the slab changed the resistance by at most 0.5%. Relaxing a region about 10 Å thicker around each of those boundaries changed its resistance by at most 2%. As a second code, SIESTA with TBtrans repeated 200 of our smaller ordered boundaries in PBEsol, on the same structures and by the same formula. Of those, 95 had a guest, and 183 were drawn at random. It gave no result on 2 more. Our DFT code's whole resistance differed from SIESTA's by a median 1.3%, and by at most 20%.", "lab_check": "We found no usable measurement of the resistance of a boundary or fault in such a compound. On elemental metals' clean boundaries this method missed its lab check, as in earlier studies, since real polycrystals resisted up to several times as much.", "doubts": ["Some of these results are doubtful; see the notes after them."], "results": {"r²SCAN": {"specific_resistance_fOhm_m2": 4.2, "conductance_per_fOhm_m2": 0.1339, "perfect_crystal's_ballistic_conductance_per_fOhm_m2": 0.306, "percent_of_channels_reflected": 56.3, "specific_resistance_by_spin_fOhm_m2": {"up": 8.55, "down": 8.22}, "program's_estimate_of_the_k_sum's_error_in_the_conductance_percent": 0.8}, "PBEsol": {"specific_resistance_fOhm_m2": 3.8, "conductance_per_fOhm_m2": 0.1405, "perfect_crystal's_ballistic_conductance_per_fOhm_m2": 0.302, "percent_of_channels_reflected": 53.4, "specific_resistance_by_spin_fOhm_m2": {"up": 7.58, "down": 7.59}, "program's_estimate_of_the_k_sum's_error_in_the_conductance_percent": 0.7}, "LDA": {"specific_resistance_fOhm_m2": 3.81, "conductance_per_fOhm_m2": 0.1403, "perfect_crystal's_ballistic_conductance_per_fOhm_m2": 0.301, "percent_of_channels_reflected": 53.5, "specific_resistance_by_spin_fOhm_m2": {"up": 7.61, "down": 7.61}, "program's_estimate_of_the_k_sum's_error_in_the_conductance_percent": 0.7}}, "range_across_methods_as_percent_of_their_mean": 10.2, "resistivity_that_one_such_boundary_across_a_line_every_10_nm_would_add_uOhm_cm": {"r²SCAN": 42.0, "PBEsol": 38.0, "LDA": 38.1}, "copper_calculated_likewise": {"boundary": "Σ5 (210)[001] symmetric tilt boundary", "specific_resistance_fOhm_m2": {"r²SCAN": 0.142, "PBEsol": 0.14, "LAK": 0.146}, "this_boundary's_over_that": {"r²SCAN": 30, "PBEsol": 27}}, "the_boundary": {"about": "In r²SCAN, for the clean boundary in the periodic bicrystal. A bond joins unlike atoms within 2.97 Å. An atom is disturbed if its neighbours lie, as a root mean square, over a tenth of the shortest bond from their places in either grain.", "lattice_constants_A": [3.025, 3.025, 3.222], "energy_J_m2": 2.694, "excess_volume_A3_per_A2": 0.3, "repeat's_area_A2": 25.7, "the_boundary's_plane_is": "a mirror", "disturbed_atoms_per_nm2": 35.0, "net_bonds_missing_per_nm2": 23.4, "shortest_distances_A": {"bicrystal": {"B–B": 1.73, "B–Ti": 2.25, "Ti–Ti": 2.56}, "bulk": {"B–B": 1.75, "B–Ti": 2.38, "Ti–Ti": 3.02}}}, "its_electrons": {"method": "r²SCAN", "percent_reflected_at_0.15_eV_below_the_Fermi_level_at_it_and_0.15_eV_above": [48, 54, 64], "least_and_most_Bader_charge_e": {"between_the_crystals": {"B": [-1.29, -0.28], "Ti": [1.33, 1.55]}, "in_the_lower_crystal": {"B": -0.77, "Ti": 1.54}}, "least_and_most_moment_muB": {"B": [0.0, 0.01], "Ti": [0.0, 0.25]}}, "structure": {"repeat_in_the_plane_A": [[3.0248, 0.0, 0.0], [-1.5124, 8.4935, 0.0]], "lower_crystal": {"fills_the_heights_below_A": 3.626, "vectors_A": [[-3.0248, 0.0, 0.0], [1.5124, -8.4935, 0.0], [-1.5124, 2.4237, 0.9938]], "atoms_A": [["Ti", 0.0, 6.681, 4.123], ["B", -1.512, 6.878, 5.945], ["B", 0.0, 7.686, 6.276]]}, "atoms_between_A": [["B", 1.512, 2.03, 3.96], ["Ti", 0.0, 6.679, 4.122], ["B", 0.0, 2.838, 4.288], ["B", 0.0, 4.454, 4.952], ["Ti", 0.0, 0.612, 5.117], ["B", 1.512, 5.262, 5.283], ["B", 1.512, 6.877, 5.945], ["Ti", 1.512, 3.036, 6.113], ["B", 0.0, 7.686, 6.274], ["B", 1.512, 0.807, 6.943], ["Ti", 0.0, 5.458, 7.104], ["B", 0.0, 1.617, 7.268], ["B", 0.0, 3.23, 7.94], ["Ti", 1.512, 7.875, 8.095], ["B", 1.512, 4.038, 8.277], ["B", 1.512, 5.655, 8.934], ["Ti", 1.512, 1.819, 9.095], ["B", 0.0, 6.457, 9.259], ["B", 0.0, 8.07, 9.912], ["Ti", 0.0, 4.241, 10.113], ["B", 0.0, 0.404, 10.212], ["B", 0.0, 2.022, 10.944], ["Ti", 1.512, 6.658, 11.101], ["B", 1.512, 2.828, 11.295], ["B", 1.512, 4.464, 11.873], ["Ti", 1.512, 0.557, 11.943], ["B", 0.0, 5.254, 12.299], ["B", 0.0, 6.858, 13.215], ["B", 1.512, 7.76, 13.215], ["Ti", 0.0, 3.115, 13.215], ["B", 0.0, 5.254, 14.132], ["Ti", 1.512, 0.557, 14.488], ["B", 1.512, 4.464, 14.558], ["B", 1.512, 2.828, 15.136], ["Ti", 1.512, 6.658, 15.33], ["B", 0.0, 2.022, 15.487], ["B", 0.0, 0.404, 16.218], ["Ti", 0.0, 4.241, 16.318], ["B", 0.0, 8.07, 16.519], ["B", 0.0, 6.457, 17.172], ["Ti", 1.512, 1.819, 17.335], ["B", 1.512, 5.655, 17.497], ["B", 1.512, 4.038, 18.154], ["Ti", 1.512, 7.875, 18.336], ["B", 0.0, 3.23, 18.491], ["B", 0.0, 1.617, 19.163], ["Ti", 0.0, 5.458, 19.326], ["B", 1.512, 0.807, 19.487], ["B", 0.0, 7.686, 20.157], ["Ti", 1.512, 3.036, 20.317], ["B", 1.512, 6.877, 20.486], ["B", 1.512, 5.262, 21.148], ["Ti", 0.0, 0.612, 21.314], ["B", 0.0, 4.454, 21.479], ["B", 0.0, 2.838, 22.142], ["Ti", 0.0, 6.679, 22.309], ["B", 1.512, 2.03, 22.471]], "upper_crystal": {"fills_the_heights_above_A": 22.804, "vectors_A": [[3.0248, 0.0, 0.0], [-1.5124, 8.4935, 0.0], [1.5124, -2.4237, 0.9938]], "atoms_A": [["Ti", 1.512, 1.813, 17.339], ["B", 3.025, 1.616, 19.161], ["B", 1.512, 0.808, 19.492]]}}, "notes_on_the_results": {"doubts": ["In PBEsol and LDA: the program warned of lost moment."]}, "run_times": ["r²SCAN relaxation between two leads, in our DFT code (99 atoms): 145 s on 32 vCPUs (AMD EPYC 9755).", "r²SCAN transmission in our DFT code (207 atoms): 284 s on one H100.", "PBEsol transmission in our DFT code (207 atoms): 315 s on one H100.", "LDA transmission in our DFT code (207 atoms): 288 s on one H100."]}